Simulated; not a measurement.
{"formula": "Gd2Hf2O7", "space_group": "C2/m", "property": "Bader charges", "method": {"name": "r²SCAN, with Bader's analysis of the density", "program": "our DFT code", "known_error": "In our tests on over 100 crystals, our DFT code's and VASP's mean charges of an element differed by 0.01 e in the median, and by about 0.3 e at most, in perchlorates, where our DFT code's match a calculation with all the electrons."}, "notes": ["Sites are numbered by element in the order of the structure's list, and are given only where an element's atoms differ by 0.05 e or more.", "A Bader charge is not an oxidation state: in a salt it's usually smaller, and in an alloy it also counts how the atoms share the space.", "Our own script averages the atoms' charges, and gives any maximum of the density on a bond between two like atoms of a non-metal or metalloid to those atoms.", "The values leave out spin–orbit coupling.", "The remaining notes are on the crystal's structure and ground state.", "The gap in r²SCAN is typically 20 to 30% too narrow, by our tests.", "r²SCAN can choose the wrong magnetic order, or give one to a crystal that really has none."], "values": {"mean_charges_e": {"Gd": 2.19, "Hf": 2.63, "O": -1.38}, "charges_of_unlike_sites_e": {"O1": -1.35, "O2": -1.41, "O3": -1.36}, "mean_basin_volumes_Å3": {"Gd": 15.7, "Hf": 11.8, "O": 18.3}}, "structure": {"cell": {"a": 6.945, "b": 9.613, "c": 5.563, "beta": 100.14}, "sites": [["Gd", "4g", 0, 0.3085, 0], ["Hf", "4i", 0.2558, 0, 0.3999], ["O", "2c", 0, 0, 0.5], ["O", "4i", 0.4417, 0, 0.7254], ["O", "8j", 0.2316, 0.1703, 0.202]], "relaxed_in": "r²SCAN", "starting_structure": "a calculated one from the Alexandria database"}, "ground_state": {"method": "r²SCAN", "program": "our DFT code", "energy_above_hull_meV_per_atom": 117, "magnetic_order": "antiferromagnetic"}, "notes_on_the_results": {"notes": ["The remaining notes are on the crystal's structure and ground state.", "The crystal lies 117 meV per atom above another structure of this formula, one from the Materials Project in space group Fd-3m."]}, "run_times": {"this_property": ["Our DFT code, r²SCAN single point with Bader charges (11 atoms, 240 k-points, spin-polarised): 50 s on 16 vCPUs (AMD EPYC)."]}}